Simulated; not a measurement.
{"formula": "KCaMnCl5", "space_group": "C2/c", "property": "effective masses", "method": {"name": "r²SCAN+U+rVV10 without spin–orbit coupling or phonons, as the bare bands' conductivity masses, averaged over each edge's carriers at 300 K", "program": "The DFT code and BoltzTraP2 26.3.1", "known_error": "We have no test on magnets, whose masses depend strongly on the functional and the U."}, "notes": ["A carrier's mass is the harmonic mean over directions.", "The distance to the next band is the least at one k-point, among the states within 0.1 eV of the edge.", "A density-of-states mass is that of one band with both spins which would hold as many carriers.", "The moments are held in their order, which a real crystal may have lost at 300 K. Another order, even of nearly the same energy, can halve or double a heavy mass.", "These masses can depend strongly on the U, and with the same U two codes differed by a quarter in one of our tests. Real carriers in such a crystal may hop as small polarons, which are left out.", "The remaining notes are on the crystal's structure and ground state.", "In our tests on five chlorides and bromides, the gap in r²SCAN with a U was up to 1.5 eV too narrow.", "r²SCAN+U+rVV10 can choose the wrong magnetic order, or give one to a crystal that really has none."], "caution": "The crystal's structure or ground state is in some doubt; see the notes after the results.", "structure": {"cell": {"a": 8.733, "b": 11.931, "c": 9.582, "beta": 111.97}, "sites": [["K", "4e", 0, 0.3474, 0.25], ["Ca", "4a", 0, 0, 0], ["Mn", "4e", 0, 0.6821, 0.25], ["Cl", "4e", 0, 0.0917, 0.25], ["Cl", "8f", 0.1262, 0.2053, 0.6205], ["Cl", "8f", 0.1769, 0.4357, 0.9443]], "relaxed_in": "r²SCAN+U+rVV10 (U = 1.7 eV on Mn)", "starting_structure": "a calculated one from the Alexandria database"}, "values": {"electron_mass_mₑ": 1.3, "electron_masses_by_direction_mₑ": {"at 16° from the normal to the bc plane": 1.3, "along b": 1.3, "at 16° from c": 1.4}, "electron_density_of_states_mass_mₑ": 0.62, "effective_density_of_conduction_states_at_300_K_per_cm3": 1.2e+19, "conduction_bottom_at": "Γ", "distance_to_the_next_conduction_band_of_its_spin_eV": 0.02, "distance_to_the_conduction_bottom_of_the_other_spin_eV": 0.09, "hole_mass_mₑ": 3.0, "hole_masses_by_direction_mₑ": {"at 8° from a": 1.9, "along b": 3.9, "at 8° from the normal to the ab plane": 4.4}, "hole_density_of_states_mass_mₑ": 1.7, "effective_density_of_valence_states_at_300_K_per_cm3": 5.3e+19, "valence_top_at": "Γ", "distance_to_the_next_valence_band_of_its_spin_eV": 0.06, "distance_to_the_valence_top_of_the_other_spin_eV": 0.69}, "ground_state": {"method": "r²SCAN+U+rVV10", "program": "dft", "energy_above_hull_meV_per_atom": 55, "magnetic_order": "ferromagnetic", "kind_of_order_is_decided_in_this_method": false}, "notes_on_the_results": {"notes": ["The remaining notes are on the crystal's structure and ground state.", "The magnetic order is undecided, since the lowest states are too close to rank with confidence.", "The gap depends on the order: in r²SCAN+U+rVV10 and on the same k-points, another state, with opposed spins and no net moment, has a gap that is 0.24 eV wider."]}, "run_times": {"this_property": ["r²SCAN+U+rVV10 single point with band energies, 5 runs (16 atoms, 100 k-points, spin-polarised): from 25 s (bands at 134 k-points) to 77 s (bands at 320 k-points) on 16 vCPUs, summing to 4.0 min.", "BoltzTraP2, band interpolation and Boltzmann transport (16 atoms, 17 bands, 317 irreducible k-points): 8 s on 4 vCPUs (AMD EPYC).", "Together these used 65 vCPU-minutes."]}}